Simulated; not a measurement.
{"formula": "C6H8FeN8O2S2", "space_group": "C2/c", "property": "magnetic ordering temperature, exchange couplings and magnons", "method": {"name": "r²SCAN+rVV10 fit to collinear orders' energies, with a classical Monte Carlo", "program": "The DFT code and UppASD 6.0.2", "known_error": "On insulators in our tests, it came within a quarter of the measured ordering temperature for 8 of 17, and was mostly too high."}, "notes": ["These values belong to the calculated collinear order, which may well not be the real one, and another order would have others.", "The couplings are from the energies of collinear orders, with the relaxed crystal held. 10 runs were made, in cells of up to 108 atoms. The k-meshes have 8 to 20 points.", "The Curie–Weiss temperature is much rougher than an ordering temperature, and can have the wrong sign where couplings compete.", "With the same couplings, quantum spins S would have mean-field and Curie–Weiss temperatures (S + 1)/S times as large as these classical ones.", "For Cr, Mn, Fe and Ni, r²SCAN's couplings are about 1.2 to 2.2 times too strong (judging by Alaei et al., arXiv:2504.15764). Classical spins order too low, which partly hides that in the temperature.", "The remaining notes are on the crystal's structure and ground state.", "Without a U, the gap in r²SCAN+rVV10 of a compound with moments on an open d shell can be several times too narrow.", "r²SCAN+rVV10 can choose the wrong magnetic order, or give one to a crystal that really has none."], "caution": "Some of these results are doubtful; see the notes after them.", "structure": {"cell": {"a": 19.07, "b": 5.81, "c": 11.693, "beta": 112.07}, "sites": [["Fe", "4c", 0.25, 0.25, 0], ["C", "8f", 0.0841, 0.0953, 0.8523], ["C", "8f", 0.0852, 0.2094, 0.2431], ["C", "8f", 0.129, 0.4145, 0.5466], ["O", "8f", 0.2467, 0.4607, 0.8509], ["N", "8f", 0.0387, 0.0621, 0.2723], ["N", "8f", 0.1542, 0.047, 0.8715], ["N", "8f", 0.1551, 0.1458, 0.3031], ["N", "8f", 0.1745, 0.4595, 0.0358], ["H", "8f", 0.0653, 0.3526, 0.1798], ["H", "8f", 0.0636, 0.2339, 0.8926], ["H", "8f", 0.2175, 0.0513, 0.1895], ["H", "8f", 0.225, 0.3837, 0.3377], ["S", "8f", 0.0656, 0.2434, 0.5604]], "relaxed_in": "r²SCAN+rVV10", "starting_structure": "a measured one from the Crystallography Open Database"}, "values": {"curie_temperature_K": null}, "ground_state": {"method": "r²SCAN+rVV10", "program": "dft", "energy_above_hull_meV_per_atom": 295, "magnetic_order": "ferromagnetic", "kind_of_order_is_decided_in_this_method": false}, "notes_on_the_results": {"notes": ["The fit is too poor for any of the figures below to be given as a value. Such a misfit comes from couplings of more than two spins, from orbitals that are filled differently in different orders, or from longer couplings than could be fitted.", "They are fitted to E = −Σ J e·e over pairs of unit vectors, so a positive J favours parallel spins. There are 3 couplings, out to 9.1 Å, which take in those of longer bonds. Of the couplings, 2 are too small to tell from none, and taken as none. The fit misses the energies by 0.04 meV per spin, where those energies span 0.09 meV per spin. The spins are Fe 4.0 μB, by the orders' net moments.", "The chief couplings in meV, each with the first atom's number of such neighbours: Fe–Fe −0.02 (2 at 9.12 Å).", "All of one atom's couplings add up to: Fe −0.03 meV.", "Cooled in UppASD, the model ends in a spiral or canted state, 0.03 meV per spin below this order. In that state the Fe–Fe pairs at 9.12 Å that are parallel in this order have a mean cosine of −1.00. The gain is under twice what the fit misses its own energies by, so it doesn't show which state is really lower.", "In a classical Monte Carlo (UppASD) it is disordered even at a twenty-fifth of the 0.12 K of mean field, so no ordering temperature or magnons are given. Its couplings of over a twentieth of the strongest join the spins only into chains. The Curie–Weiss temperature is −0.12 K for these classical spins.", "The remaining notes are on the crystal's structure and ground state.", "The magnetic order is undecided, since the lowest states are too close to rank with confidence."]}, "run_times": {"this_property": ["r²SCAN+rVV10 single point, 10 runs (spin-polarised): from 20 s (54 atoms, 20 k-points) to 43 s (108 atoms, 12 k-points) on 16 vCPUs (AMD EPYC), summing to 5.5 min.", "UppASD, classical Heisenberg Monte Carlo temperature scan with the model's ground state (2 spins and 2 couplings per cell, supercells of some thousands of spins): 14 s on 16 vCPUs (AMD EPYC).", "Together these used 92 vCPU-minutes."]}}